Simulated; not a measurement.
{"formula": "Bi2(SeO3)3", "space_group": "P2_1/c", "property": "Seebeck coefficient against doping and temperature", "of": {"carriers": "holes"}, "method": {"name": "Boltzmann equation at a constant relaxation time, on HSE06's bands without spin–orbit coupling, as our own script fitted them to its levels and r²SCAN's", "program": "The DFT code and BoltzTraP2 26.3.1", "known_error": "In our only tests with gaps over 1 eV in r²SCAN, on three oxides and TiCoSb, whose gaps reach 2.2 eV, it fell short of all 14 measured coefficients, typically by a third. Those tests were with spin–orbit coupling. Our checks add no k-points between the lines that a note describes, so a value can occasionally be off by several times what they show, above all where many bands cross near an edge, as in a supercell."}, "notes": ["Each mass is that of one parabolic band with as many holes and the same conductivity or Seebeck coefficient.", "The values without an axis are for grains of all orientations side by side. In so low a symmetry the axes are the conductivity's principal ones, which are found anew at each doping and temperature.", "While one sign of carrier conducts, the coefficient depends on how the relaxation time changes with energy, and not on its length. The second set of values has scattering in proportion to the density of states, which in doped crystals missed measurements by more, nearly always falling short, and sometimes had the wrong sign.", "Doping only moves the Fermi level in the static crystal's bands, which is crude at 10²¹ per cm³. Phonon drag and polarons are left out, and whether the crystal can be so doped or so heated isn't calculated.", "The remaining notes are on the crystal's structure and ground state.", "With spin–orbit coupling a gap in r²SCAN is usually too narrow, so it needn't be nearer the real one than the gap without."], "caution": "Some of these results are doubtful; see the notes after them.", "structure": {"cell": {"a": 13.543, "b": 4.735, "c": 15.402, "beta": 117.67}, "sites": [["Bi", "4e", 0.1534, 0.1377, 0.3439], ["Bi", "4e", 0.3313, 0.1332, 0.6887], ["Se", "4e", 0.0682, 0.7165, 0.1234], ["Se", "4e", 0.3293, 0.6224, 0.5185], ["Se", "4e", 0.4286, 0.5934, 0.8673], ["O", "4e", 0.0452, 0.6505, 0.7181], ["O", "4e", 0.057, 0.0506, 0.4326], ["O", "4e", 0.1567, 0.0551, 0.6827], ["O", "4e", 0.2131, 0.7039, 0.4109], ["O", "4e", 0.288, 0.6789, 0.6061], ["O", "4e", 0.2976, 0.0359, 0.293], ["O", "4e", 0.3179, 0.2377, 0.0102], ["O", "4e", 0.4127, 0.5573, 0.3395], ["O", "4e", 0.4892, 0.0337, 0.3003]], "relaxed_in": "r²SCAN", "starting_structure": "a measured one from the Crystallography Open Database"}, "values": {"net_doping_per_cm3": [1e+18, 1e+19, 1e+20, 1e+21], "seebeck_coefficient_microvolt_per_K": {"300 K": [702, 504, 305, 105], "600 K": [753, 555, 356, 158], "900 K": [792, 593, 395, 198]}, "seebeck_coefficient_with_scattering_by_density_of_states_microvolt_per_K": {"300 K": [679, 480, 280, 73], "600 K": [733, 535, 336, 140], "900 K": [779, 581, 383, 190]}, "seebeck_coefficient_by_axis_microvolt_per_K": {"best conducting": {"300 K": [707, 509, 311, 124], "600 K": [767, 568, 370, 170], "900 K": [798, 600, 402, 203]}, "second": {"300 K": [676, 478, 278, 71], "600 K": [727, 528, 330, 131], "900 K": [776, 578, 380, 188]}, "third": {"300 K": [739, 541, 340, null], "600 K": [759, 561, 362, null], "900 K": [794, 596, 397, 201]}}, "conductivity_over_relaxation_time_1e18_per_ohm_m_s": {"300 K": [0.0033, 0.033, 0.33, 2.8], "600 K": [0.0022, 0.022, 0.22, 1.9], "900 K": [0.0017, 0.017, 0.16, 1.5]}, "conductivity_over_relaxation_time_by_axis_1e18_per_ohm_m_s": {"best conducting": {"300 K": [0.0044, 0.044, 0.44, 4.1], "600 K": [0.0032, 0.032, 0.32, 2.9], "900 K": [0.0025, 0.025, 0.25, 2.3]}, "second": {"300 K": [0.0037, 0.036, 0.36, 2.5], "600 K": [0.002, 0.019, 0.19, 1.5], "900 K": [0.0013, 0.013, 0.13, 1.1]}, "third": {"300 K": [0.0019, 0.019, 0.2, null], "600 K": [0.0015, 0.015, 0.15, null], "900 K": [0.0011, 0.011, 0.11, 1.0]}}, "fermi_level_below_the_valence_band_top_eV": {"300 K": [-0.16, -0.1, -0.04, 0.04], "600 K": [-0.37, -0.25, -0.13, 0.0], "900 K": [-0.6, -0.42, -0.24, -0.05]}, "conductivity_mass_in_electron_masses": {"300 K": [8.4, 8.5, 8.5, 10], "600 K": [13, 13, 13, 15], "900 K": [17, 17, 17, 19]}, "seebeck_mass_in_electron_masses": {"300 K": [5.0, 5.0, 4.9, 3.8], "600 K": [3.7, 3.7, 3.7, 3.3], "900 K": [3.4, 3.4, 3.3, 3.2]}, "highest_power_factor_over_relaxation_time_1e10_W_per_m_K2_s": {"300 K": 4.3, "600 K": 4.9, "900 K": 5.8}, "doping_at_that_power_factor_per_cm3": {"300 K": 4e+20, "600 K": 7e+20, "900 K": 1e+21}, "seebeck_coefficient_at_that_power_factor_microvolt_per_K": {"300 K": 185, "600 K": 194, "900 K": 198}, "gap_of_these_bands_eV": 4.77}, "ground_state": {"method": "r²SCAN", "program": "dft", "energy_above_hull_meV_per_atom": 0, "magnetic_order": "none"}, "notes_on_the_results": {"notes": ["The holes are so heavy that they may hop rather than move in bands, which the calculation assumes.", "The bands are r²SCAN's, corrected by a fit to HSE06's own levels at 35 k-points. Near the edges the fit misses a point that is left out of it by about 3 meV, on average.", "The bands have a gap of 4.77 eV, against a gap of 3.99 eV in r²SCAN.", "These bands leave out spin–orbit coupling, which in so large a cell could need more than the 108 GiB of memory that we gave a run. It would change the coefficient wherever it splits or moves a band's edge. In the DFT code's r²SCAN, the bands have a gap of 3.25 eV with it, and a gap of 3.98 eV without.", "The sums count the calculated bands' states within 1.2 eV of the band edges, with BoltzTraP2's limit on the Fermi function's argument (fd._FD_XMAX) set to 60. For the second set, our script finds the mean squared velocity at each energy in bins of 0.005 meV, on up to eight randomly shifted k-meshes.", "BoltzTraP2 interpolated the bands from 514 k-points that symmetry leaves distinct, and misses further points near the edges by about 3 meV. The crystal's lattice planes lie up to 13.6 Å apart, so each k-point near a band edge was put on a line of 16 across the zone, at right angles to those planes. As a check, the sums were repeated with lines of half as many, and with a Fourier series that is smoother from one line to the next, each time with other random shifts. That changes the given tables of Seebeck coefficients and conductivities by 5% or less, with a coefficient's size taken as at least 86 μV/K and at most 500. Any that it changes by over 5%, or doesn't give, is null, as is an axis's coefficient wherever its conductivity is. So is any mass or power factor that rests on one, or itself changes by over 10%, or whose best doping isn't settled.", "The highest power factor is sought among the dopings of 10¹⁷ to 10²¹ per cm³ that give the coefficient the carriers' own sign, and leave the Fermi level within 0.5 eV of the gap. At 900 K it is still rising at one of those limits.", "The remaining notes are on the crystal's structure and ground state.", "The ground state's band edges weren't searched for again with spin–orbit coupling, so its gap with that may be too wide.", "Without spin–orbit coupling, a wide gap in r²SCAN of an oxide of Bi is typically within about 10% of the measured edge of absorption."]}, "run_times": {"this_property": ["r²SCAN single point with band energies, 7 runs (56 atoms, 15 k-points): from 16 s (bands at 5 k-points) to 78 s (bands at 51 k-points) on 16 vCPUs (Intel Xeon), summing to 4.1 min.", "Gaussian-process model of a hybrid's correction to the bands, 3 runs: 1 to 3 s each on 4 vCPUs, summing to 6 s.", "HSE06 single point with band energies, 5 runs (56 atoms, 8 k-points, bands at 6 k-points, light settings): 65 to 84 s each on 32 vCPUs (Intel Xeon), summing to 6.3 min.", "r²SCAN single point with band energies, 8 runs (56 atoms, 15 k-points): from 48 s (bands at 54 k-points) to 5.2 min (bands at 53 k-points) on 16 vCPUs (Intel Xeon), summing to 16 min.", "BoltzTraP2, band interpolation and Boltzmann transport, 3 runs (56 atoms, 42 bands): from 21 s to 41 s (both of those: 514 irreducible k-points) on 4 vCPUs (AMD EPYC), summing to 88 s.", "Together these used 8.9 vCPU-hours."]}}